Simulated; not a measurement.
{"formula": "KSbSe2", "space_group": "P-1", "property": "relaxed structure and formation energy", "method": {"name": "r²SCAN+rVV10", "program": "dft", "known_error": "On compounds with a large volume per atom in our tests, it missed measured formation enthalpies by 0.06 eV per atom and volumes by 1.7% on average. Its competing phases and elements may have used any of our builds. Put on one zero, their energies agreed within 0.13 meV per atom in nine of ten, but about one magnetic run in fifty ended in another state."}, "notes": ["A learned potential took the relaxation's first steps, and DFT finished it. No distortion of lower symmetry was looked for, except any that an order of spins or orbitals brings, so the crystal may be unstable against one.", "The values with spin–orbit coupling rest on a further run, with no atom moved. All the others leave it out.", "The hull is built from a list of measured and predicted phases of these elements, in the same method. Most of those were relaxed by a learned potential and then loosely by DFT, which in a few left the potential's cell as it was.", "A label such as K1 counts that element's sites, in the structure's order.", "The formation energy is relative to bcc K, rhombohedral Sb and trigonal Se.", "The gap in r²SCAN+rVV10 is typically 20 to 30% too narrow, by our tests."], "caution": "Some of these results are doubtful; see the notes after them.", "values": {"formation_energy_eV_per_atom": -0.814, "energy_above_hull_meV_per_atom": 0, "cohesive_energy_eV_per_atom": 3.09, "band_gap_eV": 1.64, "gap_is_direct": false, "least_direct_gap_eV": 1.72, "density_g_per_cm3": 4.38, "volume_Å3_per_atom": 30.23, "magnetic_order": "none", "formation_energy_with_spin_orbit_eV_per_atom": -0.81, "band_gap_with_spin_orbit_eV": 1.6, "least_direct_gap_with_spin_orbit_eV": 1.68, "dimensions_of_bonding": 3, "is_polar": false, "nearest_neighbours_Å": {"Sb–Se": 2.56, "K–Se": 3.22}, "neighbours": {"K1 and K2": "7 Se at 3.22 to 3.65 Å", "Sb1 and Sb2": "4 Se at 2.56 to 3.04 Å [SbSe₄, with angles of 87 to 178°]", "Se1 and Se4": "2 Sb (1 at 2.56 to 2.58 and 1 at 2.97 to 3.04 Å) and 4 K at 3.22 to 3.65 Å", "Se2 and Se3": "2 Sb at 2.56 to 2.83 Å (92° apart) and 3 K at 3.31 to 3.44 Å"}, "shortest_distances_of_other_pairs_Å": {"K–Sb": 3.8, "K–K": 3.81, "Sb–Sb": 3.87}, "lowest_mixture_of_other_formulas": [{"formula": "K2Sb4Se7", "space_group": "C2/c", "share_of_atoms": 0.65, "formation_energy_eV_per_atom": -0.616, "structure_is_by_analogy": true}, {"formula": "K3SbSe3", "space_group": "P2_13", "share_of_atoms": 0.35, "formation_energy_eV_per_atom": -1.13, "structure_is_from": "the Materials Project"}], "energy_above_that_mixture_meV_per_atom": -19}, "measured": ["Measured at an unlisted temperature: a = 6.445 Å, b = 6.450 Å, c = 12.481 Å, α = 99.25°, β = 99.44° and γ = 103.16° (Zeitschrift für Naturforschung B 32, 1346, 1977; COD 7221206). The relaxed volume is 0.8% smaller. In the measured cell, the relaxed fractional coordinates put every atom within 0.04 Å of its measured place.", "Measured: volume 30.48 Å³/atom (diffraction)."], "structure": {"cell": {"a": 6.435, "b": 6.435, "c": 12.427, "alpha": 99.34, "beta": 99.13, "gamma": 103.32}, "sites": [["K", "2i", 0.063, 0.3236, 0.1538], ["K", "2i", 0.4125, 0.7244, 0.5868], ["Sb", "2i", 0.0772, 0.1989, 0.65], ["Sb", "2i", 0.4897, 0.7742, 0.087], ["Se", "2i", 0.0681, 0.216, 0.4066], ["Se", "2i", 0.1009, 0.2142, 0.8796], ["Se", "2i", 0.4757, 0.8155, 0.8628], ["Se", "2i", 0.493, 0.2524, 0.6753]], "relaxed_in": "r²SCAN+rVV10", "before_relaxation": {"source": "a measured one from the Crystallography Open Database", "space_group": "P-1", "cell": {"a": 6.445, "b": 6.45, "c": 12.481, "alpha": 99.25, "beta": 99.44, "gamma": 103.16}, "sites": [["K", "2i", 0.0637, 0.3241, 0.1536], ["K", "2i", 0.4159, 0.7264, 0.5868], ["Sb", "2i", 0.0792, 0.1955, 0.6512], ["Sb", "2i", 0.4912, 0.7759, 0.086], ["Se", "2i", 0.0631, 0.2142, 0.4057], ["Se", "2i", 0.1036, 0.2157, 0.8792], ["Se", "2i", 0.4758, 0.8173, 0.8646], ["Se", "2i", 0.4909, 0.2526, 0.6762]]}}, "notes_on_the_results": {"notes": ["Through its 4 Se, each Sb shares edges with 2 Sb. That count leaves out K.", "Another structure of this formula, one built by analogy with a form of KSbS₂, in space group C2/c, lies 5 meV per atom above the crystal, which counts as a tie, and its volume is about 5% larger.", "No moments survive from a start with parallel spins.", "The band gap is indirect, from the zone-boundary point k = (0, 0.5, 0) to a point near k = (−0.49, 0.15, 0.32). The least direct gap lies at a point near k = (−0.48, 0.46, 0.1). Here k is in the reciprocal axes of the conventional cell."]}, "run_times": {"relaxation_and_ground_state": ["r²SCAN+rVV10 single point, 2 runs (16 atoms): 22 s (18 k-points) and 31 s (24 k-points, spin-polarised) on 4 vCPUs (Intel Xeon).", "r²SCAN+rVV10 single point (16 atoms, 100 k-points): 10 s on 16 vCPUs (AMD EPYC).", "r²SCAN+rVV10 relaxation (16 atoms, 24 k-points, 7 steps): 34 s on 16 vCPUs (AMD EPYC).", "r²SCAN+rVV10 single point with band energies (16 atoms, 24 k-points, bands at 108 k-points): 2.2 min on 4 vCPUs (Intel Xeon Platinum 8259CL).", "r²SCAN+rVV10 single point with band energies (16 atoms, 24 k-points, bands at 90 k-points): 3 s on one H100 GPU.", "r²SCAN+rVV10 single point with band energies (16 atoms, 24 k-points, bands at 60 k-points): 24 s on 16 vCPUs (AMD EPYC).", "r²SCAN+rVV10+SOC single point with band energies (16 atoms, 18 k-points, bands at 15 k-points): 1.8 min on 4 vCPUs (Intel Xeon Platinum 8375C).", "Together these used 38 vCPU-minutes and 3 s of an H100."]}}